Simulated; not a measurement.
{"formula": "NbV2Ru", "space_group": "P4/mmm", "property": "electric field gradients and quadrupole couplings", "method": {"name": "r²SCAN", "program": "dft", "known_error": "In our tests on 74 crystals, 83 quadrupole couplings of various elements lay typically 10% from the measured ones, and within 25% four times in five, though small ones can be far off."}, "notes": ["The gradients are for atoms at rest. Vzz is the tensor's principal value of largest size. A coupling is the size of eQVzz/h, for the isotope's tabulated quadrupole moment Q (Stone, IAEA, INDC(NDS)-0833, 2021)."], "caution": "Some of these results are doubtful; see the notes after them.", "structure": {"cell": {"a": 4.33, "c": 3.054}, "sites": [["Nb", "1a", 0, 0, 0], ["V", "2e", 0, 0.5, 0.5], ["Ru", "1c", 0.5, 0.5, 0]], "relaxed_in": "r²SCAN", "starting_structure": "a calculated one from the Alexandria database"}, "values": {"sites": {"Nb": {"Vzz_1e21_V_per_m2": -3.84, "asymmetry": 0.0, "Vzz_axis": "along c", "isotope": "93Nb", "quadrupole_coupling_size_MHz": 29.7, "highest_NQR_line_MHz": 4.95}, "V": {"Vzz_1e21_V_per_m2": -0.46, "asymmetry": 0.5, "isotope": "51V", "quadrupole_coupling_size_MHz": 0.583, "highest_NQR_line_MHz": 0.122}, "Ru": {"Vzz_1e21_V_per_m2": 7.27, "asymmetry": 0.0, "isotope": "101Ru", "quadrupole_coupling_size_MHz": 80.9, "highest_NQR_line_MHz": 24.3}}}, "ground_state": {"method": "r²SCAN", "program": "dft", "energy_above_hull_meV_per_atom": 61, "magnetic_order": "none"}, "notes_on_the_results": {"notes": ["By Löwdin's projections, Nb's d orbitals hold 4.57 electrons, and dxy + dx²−y² − (dxz + dyz)/2 − dz² is −0.04, with z along the axis of Vzz. These counts move charge from anions to cations, so they compare only between sites with like neighbours, and to about 0.03 electron. A positive imbalance makes Vzz more positive, but uneven p orbitals, which aren't counted, often outweigh it.", "At V and Ru, a coarser mesh of k-points may change the gradient by up to a quarter, or by 0.04 × 10²¹ V/m² where it is small."]}, "run_times": {"this_property": ["r²SCAN single point with electric field gradients (4 atoms, 16,848 k-points): 17 s on 16 vCPUs (Intel Xeon).", "r²SCAN single point with electric field gradients (4 atoms, 6,800 k-points): 30 s on 4 vCPUs (Intel Xeon).", "r²SCAN single point (4 atoms, 3,630 k-points): 24 s on 4 vCPUs (Intel Xeon).", "Together these used 8.1 vCPU-minutes."]}}